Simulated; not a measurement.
{"formula": "Ag2CdSnTe4", "space_group": "I-42m", "property": "Seebeck coefficient against doping and temperature", "of": {"carriers": "electrons"}, "method": {"name": "Boltzmann equation at a constant relaxation time, on r²SCAN's bands with spin–orbit coupling and without rVV10", "program": "The DFT code and BoltzTraP2 26.3.1", "known_error": "In our tests on six undoped semimetals at 300 K, it had the wrong sign in four, and missed the measured coefficients by 9 to 177 μV/K. In later tests with the DFT code on ScAs and WSi₂, whose bands overlap by over 1 eV, it had the right signs, and missed their small coefficients by up to 7 μV/K. In our tests on 18 doped crystals with gaps under 1 eV in r²SCAN, it missed 76 measured coefficients by 24 μV/K in the median, and nine in ten by under 100."}, "notes": ["BoltzTraP2 interpolated the bands from 139 k-points that symmetry leaves distinct, and misses further points near the edges by about 4 meV.", "The undoped values hang on the gap, and the coefficient above all on the assumption that electrons and holes have the same relaxation time.", "Each mass is that of one parabolic band with as many electrons and the same conductivity or Seebeck coefficient. Those are of the electrons alone, and count the undoped crystal's own among them.", "The values without an axis are for grains of all orientations side by side.", "While one sign of carrier conducts, the coefficient depends on how the relaxation time changes with energy, and not on its length. The second set of values has scattering in proportion to the density of states, which in doped crystals missed measurements by more, nearly always falling short, and sometimes had the wrong sign.", "Doping only moves the Fermi level in the static crystal's bands, which is crude at 10²¹ per cm³. Phonon drag and polarons are left out, and whether the crystal can be so doped or so heated isn't calculated.", "The remaining notes are on the crystal's structure and ground state.", "r²SCAN+rVV10 puts Cu's and Ag's filled d levels too high, so such a compound's gap is typically 0.6 to 1.1 eV too narrow, and can close.", "With spin–orbit coupling a gap in r²SCAN+rVV10 is usually too narrow, so it needn't be nearer the real one than the gap without."], "caution": "Some of these results are doubtful; see the notes after them.", "structure": {"cell": {"a": 6.414, "c": 12.947}, "sites": [["Ag", "4d", 0, 0.5, 0.25], ["Cd", "2a", 0, 0, 0], ["Sn", "2b", 0, 0, 0.5], ["Te", "8i", 0.2458, 0.2458, 0.3713]], "relaxed_in": "r²SCAN+rVV10", "starting_structure": "a calculated one, made by putting other elements into a structure from the Materials Project or the Crystallography Open Database and relaxing it with the learned potential PET-OMat"}, "values": {"net_doping_per_cm3": [1e+18, 1e+19, 1e+20, 1e+21], "seebeck_coefficient_microvolt_per_K": {"300 K": [-103, -107, -60, null], "600 K": [-105, -167, -112, null], "900 K": [-73, -116, -151, null]}, "seebeck_coefficient_with_scattering_by_density_of_states_microvolt_per_K": {"300 K": [-10, 56, -8, null], "600 K": [-22, 17, 26, null], "900 K": [-22, -9, 36, null]}, "seebeck_coefficient_by_axis_microvolt_per_K": {"a": {"300 K": [-101, -108, -62, null], "600 K": [-111, -172, -118, null], "900 K": [-86, -128, -160, null]}, "c": {"300 K": [-108, -106, -54, null], "600 K": [-92, -158, -97, null], "900 K": [-43, -86, -125, null]}}, "conductivity_over_relaxation_time_1e18_per_ohm_m_s": {"300 K": [0.48, 1.9, 10, null], "600 K": [1.1, 1.8, 9.2, null], "900 K": [2.5, 2.8, 8.1, null]}, "conductivity_over_relaxation_time_by_axis_1e18_per_ohm_m_s": {"a": {"300 K": [0.51, 2.0, 11, null], "600 K": [1.1, 1.8, 9.9, null], "900 K": [2.6, 2.9, 8.9, null]}, "c": {"300 K": [0.43, 1.8, 8.9, null], "600 K": [0.99, 1.6, 7.8, null], "900 K": [2.2, 2.5, 6.5, null]}}, "undoped_seebeck_coefficient_microvolt_per_K": {"300 K": -77, "600 K": -88, "900 K": -67}, "undoped_seebeck_coefficient_with_scattering_by_density_of_states_microvolt_per_K": {"300 K": -46, "600 K": -27, "900 K": -23}, "undoped_seebeck_coefficient_by_axis_microvolt_per_K": {"a": {"300 K": -80, "600 K": -94, "900 K": -80}, "c": {"300 K": -70, "600 K": -74, "900 K": -38}}, "undoped_conductivity_over_relaxation_time_1e18_per_ohm_m_s": {"300 K": 0.29, "600 K": 1.0, "900 K": 2.5}, "undoped_conductivity_over_relaxation_time_by_axis_1e18_per_ohm_m_s": {"a": {"300 K": 0.31, "600 K": 1.1, "900 K": 2.6}, "c": {"300 K": 0.26, "600 K": 0.95, "900 K": 2.2}}, "undoped_carriers_of_each_sign_per_cm3": {"300 K": 5e+17, "600 K": 4.3e+18, "900 K": 1.6e+19}, "fermi_level_above_the_conduction_band_bottom_eV": {"300 K": [0.09, 0.2, 0.34, null], "600 K": [0.09, 0.15, 0.31, null], "900 K": [0.1, 0.12, 0.27, null]}, "conductivity_mass_in_electron_masses": {"300 K": [0.067, 0.15, 0.28, null], "600 K": [0.16, 0.19, 0.31, null], "900 K": [0.26, 0.27, 0.36, null]}, "seebeck_mass_in_electron_masses": {"300 K": [0.046, 0.18, 0.44, null], "600 K": [0.17, 0.23, 0.45, null], "900 K": [0.33, 0.35, 0.48, null]}, "highest_power_factor_over_relaxation_time_1e10_W_per_m_K2_s": {"300 K": 3.8, "600 K": 12, "900 K": 20}, "doping_at_that_power_factor_per_cm3": {"300 K": 5e+19, "600 K": 1e+20, "900 K": 2e+20}, "seebeck_coefficient_at_that_power_factor_microvolt_per_K": {"300 K": -77, "600 K": -109, "900 K": -121}, "with_a_coefficient_of_at_least_100_microvolt_per_K": {"highest_power_factor_over_relaxation_time_1e10_W_per_m_K2_s": {"300 K": 3.3}, "doping_at_that_power_factor_per_cm3": {"300 K": 2e+19}, "seebeck_coefficient_at_that_power_factor_microvolt_per_K": {"300 K": -100}}, "gap_of_these_bands_eV": 0.01}, "ground_state": {"method": "r²SCAN+rVV10", "program": "dft", "energy_above_hull_meV_per_atom": 26, "magnetic_order": "none"}, "notes_on_the_results": {"notes": ["The undoped crystal's own electrons and holes change the coefficient by 10 μV/K or more up to 10¹⁸ per cm³ at 300 K, up to 10¹⁹ at 600 K and up to 10¹⁹ at 900 K, and the second set's often at heavier doping and lower temperature too. Those values hang on the gap, and on giving electrons and holes the same relaxation time. r²SCAN usually makes a gap too narrow. HSE06 gives these bands a gap of 0.38 eV.", "The bands have next to no gap or overlap, against a gap of 0.18 eV without spin–orbit coupling. A narrow gap or an overlap can change much with the method, and these results with it.", "Within 0.3 eV of their bottom, the conduction bands have minima at Γ (one valley) and at the zone-boundary point k = (0.5, 0.5, 0) (2 valleys, 0.21 eV higher). Here k is in the reciprocal axes of the conventional cell. Valleys with a barrier of under 15 meV between them count as one.", "A null Seebeck coefficient at one doping is where the Fermi level would lie over 0.5 eV beyond the gap, which wasn't calculated.", "The highest power factor is sought among the dopings of 10¹⁷ to 10²¹ per cm³ that give the coefficient the carriers' own sign, and leave the Fermi level within 0.5 eV of the gap. At 300 K its coefficient is under 100 μV/K in size, so the carriers' own conduction of heat would leave a poor thermoelectric."]}, "run_times": {"this_property": ["r²SCAN single point, 2 runs (8 atoms): 7 s (32 k-points) and 7 s (147 k-points) on 4 vCPUs.", "r²SCAN single point with band energies, 3 runs (8 atoms, 5×5×5 k-mesh): from 11 s (bands at 3 k-points) to 16 s (bands at 61 k-points) on 4 vCPUs, summing to 40 s.", "r²SCAN+SOC single point with band energies, 4 runs (8 atoms, 75 k-points): from 19 s (bands at 18 k-points) to 50 s (bands at 77 k-points) on 16 vCPUs (AMD EPYC), summing to 2.1 min.", "BoltzTraP2, band interpolation and Boltzmann transport (8 atoms, 8 bands, 139 irreducible k-points): 8 s on 4 vCPUs (AMD EPYC).", "BoltzTraP2, band interpolation and search for valleys (8 atoms, 8 bands, 139 irreducible k-points): 7 s on 4 vCPUs (AMD EPYC).", "Together these used 38 vCPU-minutes."]}}